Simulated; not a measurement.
{"formula": "BaCa4Te5", "space_group": "C2/m", "property": "refractive index and optical absorption", "method": {"name": "r²SCAN with spin–orbit coupling, by independent particles, with the shift that would give HSE06's gap without the coupling, and without excitons, local fields or phonons", "program": "dft", "known_error": "In our tests it missed 15 measured gaps of compounds of Tl, Pb or Bi by 0.4 eV on average, mostly too low, and eight refractive indices were 4% too high."}, "notes": ["Each transition is smeared by 0.1 eV, which limits how well an onset is placed.", "The onsets share the error of HSE06's gap. In our tests on 150 semiconductors to which it gave 1 to 4 eV, HSE06 missed the measured gap by 0.3 eV on average, and was up to about 1 eV too narrow in ionic ones.", "The remaining notes are on the crystal's structure and ground state.", "The gap in r²SCAN+rVV10 is typically 20 to 30% too narrow, by our tests.", "With spin–orbit coupling a gap in r²SCAN+rVV10 is usually too narrow, so it needn't be nearer the real one than the gap without."], "values": {"refractive_index_at_long_wavelengths": 2.42, "electronic_permittivity": 5.86, "refractive_index_at_589_nm": 2.62, "refractive_index_at_589_nm_by_polarisation": {"along b": 2.62, "at 54° from a": 2.62, "at 25° from c": 2.63}, "birefringence_at_long_wavelengths": 0.006, "birefringence_at_589_nm": 0.01, "abbe_number": null, "onset_of_direct_absorption_at_1_per_μm_eV": 2.85, "onset_above_band_gap_eV": 0.9, "onset_of_direct_absorption_at_10_per_μm_eV": 3.19, "direct_absorption_at_589_nm_per_μm": 0, "efficiency_of_an_ideal_solar_cell_0.5_μm_thick_by_direct_absorption_percent": 4.5}, "structure": {"cell": {"a": 15.209, "b": 4.579, "c": 11.258, "beta": 119.51}, "sites": [["Ba", "2a", 0, 0, 0], ["Ca", "4i", 0.2017, 0, 0.7928], ["Ca", "4i", 0.4038, 0, 0.6006], ["Te", "2c", 0, 0, 0.5], ["Te", "4i", 0.2057, 0, 0.3143], ["Te", "4i", 0.3903, 0, 0.1091]], "relaxed_in": "r²SCAN+rVV10", "starting_structure": "a calculated one from the Alexandria database"}, "ground_state": {"method": "r²SCAN+rVV10", "program": "dft", "energy_above_hull_meV_per_atom": 26, "magnetic_order": "none"}, "notes_on_the_results": {"notes": ["Every transition is moved up by 0.38 eV, which without the coupling would make the least direct gap 2.78 eV, as in HSE06. The coupling narrows r²SCAN's least direct gap by 0.23 eV, to 2.17 eV, which the shift makes 2.55 eV. It narrows r²SCAN's band gap by 0.27 eV, and the same change turns the 2.22 eV in HSE06 into 1.95 eV.", "Direct absorption that is under 1 per μm, but can still matter in a thick piece, begins at the least direct gap of 2.55 eV.", "The polarisations' onsets lie close together: their spread, from where one reaches 1 per μm to where all do, is 0.02 eV.", "Up to 10 eV, the mean ε₂, smoothed by 0.1 eV, has a peak of 9.2 at 5.5 eV.", "The mean index rises by 0.1987 from 656 to 486 nm, for an Abbe number of 8.2, which doesn't count, since the crystal absorbs at or near those wavelengths.", "Sunlight (AM1.5G) offers 15.6 mA/cm² above the band gap of 1.95 eV, of which a film 500 nm thick on a mirror, with no reflection at its front, absorbs 3.1 by direct transitions. With only the radiative loss of a perfect absorber with that gap, a film's efficiency would be 4.5%. With so indirect a gap a real film also absorbs with a phonon's help, as silicon does, and could be far more efficient.", "Without the coupling, by the same functional and shift, absorption would reach 1 per μm at 3.02 eV, which is 0.80 eV above its band gap of 2.22 eV; the index at 589 nm would be 2.60; a film's efficiency would be 3.4%."]}, "run_times": {"this_property": ["r²SCAN single point, 2 runs (10 atoms): 12 s (30 k-points) and 18 s (108 k-points) on 4 vCPUs (AMD EPYC).", "r²SCAN single point with band energies (10 atoms, 30 k-points, bands at 64 k-points): 11 s on 16 vCPUs (AMD EPYC).", "r²SCAN single point with band energies, 3 runs (10 atoms, 30 k-points): from 13 s (bands at 20 k-points) to 20 s (bands at 36 k-points) on 4 vCPUs (AMD EPYC), summing to 48 s.", "HSE06 single point with band energies (10 atoms, 30 k-points, bands at 6 k-points): 28 s on 16 vCPUs (AMD EPYC).", "r²SCAN+SOC single point with band energies (10 atoms, 30 k-points, with a search for the band edges over many further k-points): 25 s on 16 vCPUs (AMD EPYC).", "r²SCAN+SOC single point with independent-particle optics (10 atoms, 30 k-points, 810-point k-mesh for the optics, 168 empty bands): 58 min on 16 vCPUs (AMD EPYC).", "r²SCAN single point with independent-particle optics (10 atoms, 30 k-points, 810-point k-mesh for the optics, 84 empty bands): 1.8 min on 16 vCPUs (AMD EPYC).", "r²SCAN single point with independent-particle optics (10 atoms, 54 k-points, 84 empty bands, k·p interpolation between the k-points): 16 min on 4 vCPUs (AMD EPYC).", "Together these used 17 vCPU-hours."]}}